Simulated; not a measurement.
{"formula": "Sr2BiGaSe5", "space_group": "Cmc2_1", "property": "effective masses", "method": {"name": "r²SCAN+rVV10 without spin–orbit coupling or phonons, as the bare bands' conductivity masses, averaged over each edge's carriers at 300 K", "program": "The DFT code and BoltzTraP2 26.3.1", "known_error": "In our tests against HSE06 with spin–orbit coupling, r²SCAN's mean masses were 8% off for the electrons of 12 semiconductors and 13% off for the holes of nine, which were mostly too light."}, "notes": ["A carrier's mass is the harmonic mean over directions.", "The distance to the next band is the least at one k-point, among the states within 0.1 eV of the edge.", "Spin–orbit coupling on its heavy atoms can change the masses markedly.", "Coordinates of k are in the reciprocal axes of the conventional cell."], "caution": "The crystal's structure or ground state is in some doubt; see the notes after the results.", "values": {"electron_mass_mₑ": 0.25, "electron_masses_by_direction_mₑ": {"along a": 0.14, "along c": 0.31, "along b": 0.57}, "electron_density_of_states_mass_mₑ": 0.28, "effective_density_of_conduction_states_at_300_K_per_cm3": 3.7e+18, "conduction_bottom_at": "Γ", "distance_to_the_next_conduction_band_eV": 0.61, "hole_mass_mₑ": 0.75, "hole_masses_by_direction_mₑ": {"along a": 0.54, "along c": 0.66, "along b": 1.6}, "hole_density_of_states_mass_mₑ": 1.2, "effective_density_of_valence_states_at_300_K_per_cm3": 3.3e+19, "valence_top_at": "near k = (0.2, 1, 0)", "distance_to_the_next_valence_band_eV": 0.16}, "structure": {"cell": {"a": 4.112, "b": 18.497, "c": 12.893}, "sites": [["Sr", "4a", 0, 0.1138, 0], ["Sr", "4a", 0, 0.1237, 0.3557], ["Bi", "4a", 0, 0.2059, 0.6526], ["Ga", "4a", 0, 0.4455, 0.2597], ["Se", "4a", 0, 0.0331, 0.6555], ["Se", "4a", 0, 0.2874, 0.9982], ["Se", "4a", 0, 0.3199, 0.319], ["Se", "4a", 0, 0.3537, 0.6763], ["Se", "4a", 0, 0.4941, 0.9209]], "relaxed_in": "r²SCAN+rVV10", "starting_structure": "a calculated one from the Alexandria database"}, "ground_state": {"method": "r²SCAN+rVV10", "program": "dft", "energy_above_hull_meV_per_atom": 1, "magnetic_order": "none"}, "notes_on_the_results": {"notes": ["The remaining notes are on the crystal's structure and ground state.", "Spin–orbit coupling narrows the gap in r²SCAN+rVV10 little, if at all. In our tests on such compounds of Pb, Bi or Po, that gap was typically 20 to 30% narrower than HSE06's, which may itself be too wide."]}, "run_times": {"this_property": ["r²SCAN+rVV10 single point with band energies, 6 runs (18 atoms, 20 k-points): from 17 s (bands at 28 k-points) to 2.5 min (bands at 320 k-points) on 16 vCPUs (AMD EPYC), summing to 7.5 min.", "r²SCAN+rVV10 single point with band energies (18 atoms, 20 k-points, bands at 1 k-point): 17 s on 4 vCPUs (AMD EPYC).", "BoltzTraP2, band interpolation and Boltzmann transport (18 atoms, 5 bands, 513 irreducible k-points): 11 s on 4 vCPUs (AMD EPYC).", "Together these used 2.0 vCPU-hours."]}}